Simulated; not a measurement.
{"material": "amorphous Ta₂O₅", "defect": "Bi in place of Ta", "method": "These results are calculated by density functional theory, in the hybrid HSE06 unless a key names another functional. The film is modelled by 6 periodic cells, with no surface, which were chosen from 8 for a low energy and a wide gap. First the learned potential PET-MAD-S 1.6 quenched them from the melt at about 70 K/ps, with springs to keep hot anions from pairing. r²SCAN then aged each by keeping whichever of over 100 local disturbances lowered it, and r²SCAN+rVV10 relaxed it to zero stress. Plain r²SCAN then relaxed its atoms once more. Each site is a random Ta atom of a cell. The film only relaxes about the defect, and isn't melted or annealed with it, so an impurity that was there during growth may be bonded otherwise. Our plane-wave PAW DFT code relaxed each charge at fixed volume and spin, first in r²SCAN (500 eV) from distorted starts and from the neighbouring charges' structures, and then in HSE06 (450 eV) from the best of those, at Γ. Spin–orbit coupling and zero-point motion are left out. Charged cells have Kumagai and Oba's correction, and vertical levels that of Gake et al., both in our own code, with the film's dielectric constants from perturbation theory in r²SCAN, at Γ in one to three of its cells. A carrier that is trapped away from the defect gets a point charge of its own, even in a neutral cell. Where such a neutral has one pair and no spin, the defect's point charge is shifted by the dipole of the ions' moves. With a distant carrier the correction is rough, and can be off by more than the error stated below.", "known_error": "In our tests, mostly on vacancies, H and main-group guests in oxides and nitrides, a site's thermodynamic level in HSE06 moved by 0.05 eV in VASP at the same structures (root mean square), by 0.2 in a cell four times as large, and by 0.2 with 60% more starts, which moved a mean of six sites by 0.1. Most hardly moved, and a few by 1 eV or more. Those starts moved HSE06's vertical levels by 0.4 eV, and formation energies in both HSE06 and r²SCAN by 0.2, apart from two sites in Si₃N₄. Where we compared them, HSE06's gaps of such cells lay from about 1.5 eV under measured ones (SiO₂ and AlN) to about 1 over (Nb₂O₅), so whether a level near an edge is in a real film's gap isn't settled.", "check_against_measurements": "In HSE06, eleven vertical levels in amorphous oxides were 0.9 eV from measured absorption, photoemission and detrapping energies (root mean square), which misses our bar of 0.6, though an absorption also has the attraction that these leave out. The error in a change was 1.2 eV, against 2.1 for predicting none. HSE06's thermodynamic levels in two silicate glasses failed against redox potentials in melts: under 80% of pairs were in order, and changes were worse than predicting none. A melt compensates each charge and these cells don't, and the errors follow the defect's charge, by about 1 eV for each unit.", "definitions": "A level is the Fermi level at which two relaxed charges are equal in energy, whatever barrier lies between them. A vertical level keeps the atoms of its first charge, and has no attraction between electron and hole. Each method's edges are its own highest filled and lowest empty levels of the same cell with nothing added. They can be tail states, and they and the film's own traps can lie on the miscoordinated atoms that a fast quench leaves. U is the level at which a charge gains an electron less that at which it loses one. It is given only at sites where every carrier is on or beside the defect, and the spin on the Bi changes in both steps with no bond between anions made or broken, so its mean needn't be the difference of the mean levels. A carrier counts as spread if under about half of it lies in a sphere of 15 atoms' volume. So small a cell can't hold a shallow, hydrogen-like state. A state with no unpaired electron is spin-restricted. Some vertical levels' final states were also tried with two unpaired electrons, of parallel or opposed spins, and the lowest that is on or beside the defect counts. Each method has its own state of each charge, which is the lowest that it found before any correction, except that one with a spread carrier has to be 0.7 eV lower to count, and one with a carrier trapped elsewhere 0.5 eV. Charges that weren't tried can be lower, as the film itself can trap further carriers. A bond is any contact within 0.45 Å of the covalent radii's sum that no third atom bridges at over 80°. But two cations, or two anions, that have two N or O neighbours in common count as bonded only if they share a filled orbital near the gap. Formation energies have the Fermi level at the method's own valence edge, and exchange atoms with rhombohedral Bi and bcc Ta. They leave out what the glass itself gained, where undoing the defect shows a gain. If the Bi held all the change, its formal valence would be the charge plus 5. An atom's spin or share is that in its Voronoi cell. Where a state lists contacts between the film's cations, two that have an N or O neighbour in common appear only if they share a filled orbital near the gap. A real bond can be missing from that list.", "charges_tried": ["+1", "0", "−1", "−2", "−3"], "site": "4 of 6", "place_angstrom": [8.29, 9.75, 1.81], "bonds_of_the_Ta_that_was_there_in_r2scan": "O at 1.84, O at 1.87, O at 1.89, O at 1.97, O at 2.06 Å", "the_host_cells_atoms_by_number_of_bonds_in_r2scan": {"O": {"2": 60, "3": 15}, "Ta": {"4": 1, "5": 14, "6": 14, "7": 1}}, "structure_before_relaxing_made_from_the_r2scan_host": {"lattice_angstrom": [[11.385, -0.149, 0.019], [-0.15, 11.592, -0.033], [0.018, -0.032, 11.585]], "positions_angstrom": {"O1": [10.08, 2.67, 7.03], "O2": [6.6, 0.81, 3.03], "O3": [1.36, 6.99, 7.25], "O4": [3.78, 0.42, 7.86], "O5": [0.48, 7.33, 9.8], "O6": [8.26, 4.22, 11.68], "O7": [0.49, 2.14, 9.58], "O8": [6.89, 9.37, 9.47], "O9": [7.6, 3.61, 7.08], "O10": [2.51, 10.36, 0.51], "O11": [4.69, 9.65, 7.81], "O12": [7.02, 8.35, 1.96], "O13": [11.04, 9.82, 5.12], "O14": [7.84, -1.3, 3.63], "O15": [6.18, 9.3, 5.57], "O16": [6.3, 3.47, 1.63], "O17": [4.39, 12.11, 4.33], "O18": [3.3, 6.65, 11.03], "O19": [7.62, 5.57, 5.23], "O20": [2.9, 8.93, 9.8], "O21": [3.16, 3.26, 3.51], "O22": [10.96, 4.2, 2.57], "O23": [5.86, 11.61, 6.14], "O24": [5.0, 9.76, 3.15], "O25": [5.49, 5.91, 6.39], "O26": [0.71, 3.21, 4.6], "O27": [2.99, 5.38, 8.45], "O28": [10.39, 6.23, 0.28], "O29": [1.05, 8.03, 0.74], "O30": [7.23, 1.32, 10.94], "O31": [9.91, 0.61, 10.91], "O32": [1.83, 5.92, 3.08], "O33": [3.13, 7.97, 2.15], "O34": [2.7, 1.44, 5.53], "O35": [10.83, 11.57, 8.2], "O36": [8.93, 3.02, 9.53], "O37": [5.44, 6.15, 1.56], "O38": [9.92, 4.56, 5.12], "O39": [10.57, 9.06, 7.38], "O40": [4.81, 8.71, 12.05], "O41": [4.74, -0.13, -0.85], "O42": [8.76, 2.34, 4.22], "O43": [1.4, 4.73, 10.34], "O44": [5.26, 4.44, 10.68], "O45": [5.44, 7.28, 4.06], "O46": [7.19, 8.03, 7.38], "O47": [10.53, 6.99, 5.65], "O48": [8.61, 5.39, 2.57], "O49": [8.7, 2.24, 1.59], "O50": [7.46, 10.57, 0.38], "O51": [10.63, 3.26, 0.09], "O52": [1.69, 3.47, 1.33], "O53": [5.51, 6.9, 9.08], "O54": [4.97, 2.94, 6.67], "O55": [10.93, 4.89, 8.23], "O56": [8.29, 5.77, 8.56], "O57": [1.56, 8.15, 4.63], "O58": [6.59, 11.63, 8.61], "O59": [1.82, 9.71, 7.11], "O60": [1.99, 11.42, 9.68], "O61": [3.05, 2.33, 10.8], "O62": [9.18, 7.98, 10.01], "O63": [1.12, 0.97, 0.16], "O64": [9.67, 8.7, 1.1], "O65": [7.14, 6.5, 11.04], "O66": [0.72, 9.73, 2.76], "O67": [3.63, 1.03, 1.75], "O68": [6.24, 3.42, 4.28], "O69": [1.26, 0.86, 3.19], "O70": [10.63, 0.6, 5.22], "O71": [8.32, 10.63, 6.8], "O72": [10.82, 6.96, 3.08], "O73": [11.19, 9.85, 10.6], "O74": [8.25, 7.74, 4.51], "O75": [9.77, 11.05, 2.4], "Ta76": [10.14, 10.75, 6.67], "Ta77": [4.39, 1.2, 6.33], "Ta78": [9.17, 4.08, 8.09], "Ta79": [6.02, 10.81, 4.24], "Ta80": [3.07, 0.58, 0.01], "Ta81": [1.41, 4.15, 3.03], "Ta82": [7.3, 2.46, 2.95], "Ta83": [11.18, 10.98, 3.55], "Ta84": [1.27, 3.03, 11.06], "Ta85": [6.26, 4.25, 5.96], "Ta86": [4.24, 5.78, 9.75], "Ta87": [8.92, 2.14, 11.29], "Ta88": [6.42, 4.98, 0.48], "Ta89": [9.8, 4.78, 1.17], "Ta90": [3.02, 1.44, 3.56], "Ta91": [6.43, 11.18, 10.41], "Ta92": [1.08, 5.91, 8.8], "Ta93": [5.16, 7.96, 2.25], "Ta94": [10.33, 2.7, 5.2], "Ta95": [1.19, 7.81, 2.8], "Ta96": [0.49, 8.29, 6.22], "Ta97": [10.72, 8.1, 11.14], "Ta98": [2.96, 10.22, 8.42], "Ta99": [6.54, 9.98, 7.49], "Ta100": [7.51, 7.32, 9.38], "Ta101": [2.94, 8.55, 11.71], "Ta102": [0.22, 0.26, 10.04], "Ta103": [6.63, 7.31, 5.51], "Ta104": [9.4, 6.22, 4.26], "Bi105": [8.29, 9.75, 1.81]}}, "gap_in_hse06_ev": 5.05, "gap_in_r2scan_ev": 3.94, "levels": [{"charges": "+1/0", "above_valence_edge_in_hse06_ev": null, "below_conduction_edge_in_hse06_ev": null, "notes_on_hse06": ["Here there is no value, as at charge 0 two holes may do better in the bond that they make in the cell with nothing added, which the search didn't settle."]}, {"charges": "0/−1", "above_valence_edge_in_hse06_ev": null, "below_conduction_edge_in_hse06_ev": null, "notes_on_hse06": ["Here there is no value, as at charge 0 two holes may do better in the bond that they make in the cell with nothing added, which the search didn't settle."]}, {"charges": "−1/−2", "above_valence_edge_in_hse06_ev": 1.41, "below_conduction_edge_in_hse06_ev": 3.64, "above_valence_edge_in_r2scan_ev": 0.72, "notes_on_hse06": ["Here the spin changes on the atoms beside the Bi, and hardly on the Bi itself."]}, {"charges": "−2/−3", "above_valence_edge_in_hse06_ev": 4.91, "below_conduction_edge_in_hse06_ev": 0.14, "above_valence_edge_in_r2scan_ev": 4.04, "notes_on_hse06": ["Here a carrier lies mainly on the film's atoms beyond the defect's first neighbours at charge −3, in a trap that the film has anyway or that the defect made."]}, {"charges": "+1/−1", "above_valence_edge_in_hse06_ev": 2.18, "below_conduction_edge_in_hse06_ev": 2.87, "above_valence_edge_in_r2scan_ev": 1.25}, {"charges": "0/−2", "above_valence_edge_in_hse06_ev": null, "below_conduction_edge_in_hse06_ev": null, "notes_on_hse06": ["Here there is no value, as at charge 0 two holes may do better in the bond that they make in the cell with nothing added, which the search didn't settle."]}, {"charges": "+1/−2", "above_valence_edge_in_hse06_ev": 1.92, "below_conduction_edge_in_hse06_ev": 3.13, "above_valence_edge_in_r2scan_ev": 1.08}], "vertical_levels": [{"from_charge": "+1", "to_charge": "0", "above_valence_edge_in_hse06_ev": 4.49, "below_conduction_edge_in_hse06_ev": 0.56}, {"from_charge": "−1", "to_charge": "0", "above_valence_edge_in_hse06_ev": 0.28, "below_conduction_edge_in_hse06_ev": 4.77}, {"from_charge": "−1", "to_charge": "−2", "above_valence_edge_in_hse06_ev": 2.97, "below_conduction_edge_in_hse06_ev": 2.08}, {"from_charge": "−2", "to_charge": "−1", "above_valence_edge_in_hse06_ev": 0.44, "below_conduction_edge_in_hse06_ev": 4.61}], "states_in_hse06": [{"charge": "+1", "unpaired_electrons": 1, "carriers": "on or beside the defect", "lowest_of_the_charges_tried_at_fermi_levels": "unknown, as one charge has no reliable energy", "formation_energy_in_r2scan_ev": 7.07, "correction_included_in_hse06_ev": 0.07, "bonds_of_the_added_Bi": "O at 2.20, O at 2.21, O at 2.22, O at 2.34, O at 2.57 Å", "new_bonds_between_anions": ["O12–O64 at 1.30 Å"], "atoms_with_most_spin": [{"atom": "O12", "spin": 0.65, "from_the_added_atom_angstrom": 2.8, "bonds": "O at 1.30 Å"}, {"atom": "O64", "spin": 0.33, "from_the_added_atom_angstrom": 2.6, "bonds": "O at 1.30, Ta at 2.11, Bi at 2.57 Å"}], "other_minima": [{"uncorrected_energy_over_this_in_hse06_ev": 0.36, "unpaired_electrons": 1}, {"uncorrected_energy_over_this_in_hse06_ev": 1.59, "unpaired_electrons": 1, "carriers": "some trapped elsewhere in the film"}, {"uncorrected_energy_over_this_in_hse06_ev": 1.68, "unpaired_electrons": 1}], "unpaired_electrons_tried_in_either_method": [1], "starts": {"HSE06": 4, "r²SCAN": 30}, "largest_force_ev_per_angstrom": 0.03, "relaxed_positions_of_atoms_that_moved_over_0.15_angstrom": {"O1": [10.06, 2.53, 6.94], "O2": [5.56, 1.18, 3.27], "O4": [3.43, 0.56, 7.85], "O6": [8.33, 4.05, 11.93], "O7": [0.21, 2.09, 9.69], "O8": [6.91, 9.94, 9.21], "O11": [4.6, 9.8, 7.65], "O12": [8.58, 8.16, 1.49], "O14": [7.6, 0.09, 3.42], "O15": [6.22, 9.37, 5.4], "O16": [6.42, 3.5, 1.88], "O17": [3.96, 10.9, 3.77], "O23": [5.82, 11.65, 5.84], "O24": [6.05, 9.45, 2.7], "O27": [3.05, 5.25, 8.52], "O30": [7.28, 1.58, 10.38], "O31": [9.74, 0.48, 11.06], "O34": [3.86, 1.48, 5.35], "O35": [10.71, 11.5, 8.29], "O36": [9.17, 3.24, 9.54], "O37": [5.8, 6.3, 1.64], "O38": [9.84, 4.51, 5.28], "O40": [4.81, 8.53, 12.03], "O41": [4.5, -0.01, -1.25], "O42": [8.9, 2.4, 3.9], "O43": [1.19, 4.69, 10.29], "O44": [5.25, 4.43, 10.94], "O46": [7.06, 8.13, 7.38], "O49": [8.2, 1.62, 1.38], "O50": [6.64, 10.98, 0.25], "O51": [10.55, 3.15, 0.31], "O53": [5.59, 6.79, 9.15], "O54": [5.12, 3.14, 7.15], "O55": [11.13, 4.83, 7.97], "O56": [8.49, 5.84, 8.36], "O58": [6.05, 12.01, 8.13], "O60": [1.79, 11.35, 9.68], "O61": [2.88, 2.35, 10.65], "O65": [7.3, 6.2, 10.89], "O67": [3.66, 1.16, 1.49], "O68": [6.43, 3.25, 4.54], "O69": [1.75, 0.72, 3.53], "O73": [11.1, 9.78, 10.71], "O75": [10.24, 11.67, 2.57], "Ta77": [4.83, 1.29, 6.93], "Ta78": [9.39, 4.01, 7.94], "Ta79": [5.78, 10.82, 4.03], "Ta80": [2.98, 0.61, -0.12], "Ta81": [1.56, 4.09, 3.04], "Ta82": [7.19, 2.18, 3.05], "Ta83": [11.49, 11.06, 3.69], "Ta88": [6.55, 4.95, 0.6], "Ta89": [9.9, 4.8, 1.33], "Ta90": [3.55, 1.3, 3.46], "Ta91": [6.24, 11.48, 10.16], "Ta92": [1.19, 5.85, 8.71], "Ta97": [10.76, 7.96, 11.01], "Ta99": [6.46, 10.18, 7.27], "Ta100": [7.6, 7.14, 9.24], "Ta102": [0.09, 0.2, 10.12], "Bi105": [8.41, 10.91, 1.57]}}, {"charge": "0", "unpaired_electrons": 0, "lowest_of_the_charges_tried_at_fermi_levels": "unknown, as one charge has no reliable energy", "bonds_of_the_added_Bi": "O at 2.08, O at 2.20, O at 2.31, O at 2.39, O at 2.57 Å", "new_bonds_between_anions": ["O12–O50 at 1.44 Å"], "other_minima": [{"uncorrected_energy_over_this_in_hse06_ev": 0.09, "unpaired_electrons": 0}], "unpaired_electrons_tried_in_either_method": [0], "starts": {"HSE06": 2, "r²SCAN": 23}, "largest_force_ev_per_angstrom": 0.032, "relaxed_positions_of_atoms_that_moved_over_0.15_angstrom": {"O1": [10.26, 2.79, 7.05], "O2": [5.44, 1.29, 3.37], "O3": [1.23, 6.91, 7.28], "O4": [3.69, 0.59, 7.95], "O5": [0.6, 7.36, 9.89], "O6": [8.2, 3.98, 11.84], "O7": [0.27, 2.13, 9.6], "O8": [6.72, 9.06, 9.45], "O9": [7.87, 3.67, 6.95], "O10": [2.37, 10.38, 0.38], "O11": [4.68, 9.76, 7.67], "O12": [6.99, 8.55, 0.94], "O14": [7.49, 0.2, 3.74], "O15": [6.19, 9.49, 5.48], "O16": [6.35, 3.47, 1.99], "O17": [3.77, 11.17, 4.15], "O19": [7.74, 5.78, 5.26], "O21": [3.23, 3.26, 3.35], "O23": [5.74, 11.99, 6.08], "O24": [5.7, 9.83, 2.79], "O25": [5.48, 6.08, 6.06], "O27": [2.92, 5.27, 8.6], "O30": [7.21, 0.72, 11.13], "O31": [9.85, 0.49, 11.02], "O32": [1.95, 5.91, 2.92], "O33": [3.26, 8.1, 2.02], "O34": [3.47, 1.83, 5.41], "O35": [10.67, 11.6, 8.2], "O36": [8.67, 2.77, 9.59], "O37": [5.67, 6.33, 1.55], "O38": [10.01, 4.61, 4.99], "O40": [4.71, 8.98, 11.81], "O41": [4.58, -0.2, -1.08], "O43": [1.28, 4.72, 10.48], "O44": [5.18, 4.32, 11.01], "O45": [5.51, 7.53, 3.82], "O47": [10.46, 7.12, 5.6], "O49": [8.33, 1.82, 1.66], "O50": [7.17, 9.92, 0.53], "O51": [10.46, 3.06, 0.2], "O52": [1.61, 3.33, 1.31], "O53": [5.56, 6.5, 9.01], "O54": [5.24, 3.35, 7.19], "O55": [10.86, 4.87, 8.5], "O56": [8.29, 5.61, 8.57], "O58": [6.61, 11.34, 8.74], "O60": [1.85, 11.41, 9.57], "O61": [2.89, 2.33, 10.64], "O65": [7.21, 6.22, 11.02], "O66": [0.93, 9.72, 2.84], "O67": [3.62, 1.06, 1.49], "O68": [6.37, 3.36, 4.57], "O69": [1.6, 0.91, 3.38], "O70": [10.74, 0.66, 5.31], "O74": [8.24, 7.87, 4.2], "O75": [10.07, 11.22, 2.62], "Ta77": [4.63, 1.6, 6.76], "Ta78": [9.21, 3.92, 8.26], "Ta79": [5.64, 11.02, 4.25], "Ta80": [2.98, 0.59, -0.19], "Ta82": [7.25, 2.11, 3.21], "Ta83": [11.52, 11.04, 3.66], "Ta84": [1.1, 2.97, 11.06], "Ta85": [6.42, 4.41, 6.04], "Ta86": [4.25, 5.58, 9.86], "Ta87": [8.76, 1.92, 11.4], "Ta88": [6.44, 4.83, 0.73], "Ta90": [3.45, 1.38, 3.4], "Ta91": [6.22, 10.75, 10.49], "Ta93": [5.19, 8.15, 1.96], "Ta100": [7.5, 7.09, 9.45], "Ta101": [2.83, 8.61, 11.56], "Ta103": [6.62, 7.46, 5.3], "Bi105": [8.48, 9.7, 2.41]}}, {"charge": "−1", "unpaired_electrons": 1, "carriers": "on or beside the defect", "lowest_of_the_charges_tried_at_fermi_levels": "unknown, as one charge has no reliable energy", "formation_energy_in_r2scan_ev": 9.58, "correction_included_in_hse06_ev": 0.0, "bonds_of_the_added_Bi": "O at 2.10, O at 2.13, O at 2.27, O at 2.28, O at 2.56 Å", "atoms_with_most_spin": [{"atom": "O12", "spin": 0.75, "from_the_added_atom_angstrom": 2.3, "bonds": "Ta at 2.01, Bi at 2.28 Å"}], "unpaired_electrons_tried_in_either_method": [1], "starts": {"HSE06": 2, "r²SCAN": 28}, "largest_force_ev_per_angstrom": 0.017, "relaxed_positions_of_atoms_that_moved_over_0.15_angstrom": {"O1": [10.25, 2.74, 7.02], "O2": [5.42, 1.2, 3.36], "O4": [3.6, 0.53, 8.02], "O6": [8.29, 4.05, 11.85], "O8": [6.87, 9.57, 9.25], "O9": [7.87, 3.64, 6.95], "O11": [4.59, 9.73, 7.61], "O12": [7.12, 7.95, 1.69], "O14": [7.46, 0.11, 3.51], "O15": [6.2, 9.39, 5.39], "O16": [6.33, 3.35, 1.8], "O17": [3.77, 11.01, 4.11], "O23": [5.87, 11.69, 5.97], "O24": [5.68, 9.65, 2.72], "O30": [7.28, 1.38, 10.54], "O34": [3.84, 1.58, 5.57], "O40": [4.78, 8.54, 11.94], "O42": [8.81, 2.36, 4.05], "O44": [5.25, 4.31, 10.79], "O46": [7.06, 8.07, 7.29], "O49": [8.29, 1.74, 1.49], "O50": [7.3, 10.63, 0.19], "O51": [10.57, 3.12, 0.23], "O54": [5.35, 3.13, 7.25], "O58": [6.14, 11.79, 8.35], "O64": [9.81, 8.8, 1.03], "O65": [7.16, 6.27, 10.95], "O68": [6.38, 3.3, 4.47], "O69": [1.58, 0.81, 3.55], "O73": [11.17, 9.78, 10.46], "O75": [10.0, 11.24, 2.54], "Ta77": [4.92, 1.3, 7.03], "Ta79": [5.63, 10.89, 4.12], "Ta82": [7.21, 2.05, 3.08], "Ta83": [11.4, 11.01, 3.65], "Ta88": [6.44, 4.77, 0.58], "Ta90": [3.43, 1.31, 3.64], "Ta99": [6.47, 10.05, 7.32], "Bi105": [8.27, 9.9, 1.94]}}, {"charge": "−2", "unpaired_electrons": 0, "carriers": "on or beside the defect", "lowest_of_the_charges_tried_at_fermi_levels": "unknown, as one charge has no reliable energy", "formation_energy_in_r2scan_ev": 10.3, "correction_included_in_hse06_ev": 0.13, "bonds_of_the_added_Bi": "O at 2.10, O at 2.13, O at 2.18, O at 2.42 Å", "unpaired_electrons_tried_in_either_method": [0, 2], "starts": {"HSE06": 1, "r²SCAN": 36}, "largest_force_ev_per_angstrom": 0.014, "relaxed_positions_of_atoms_that_moved_over_0.15_angstrom": {"O1": [10.19, 2.79, 7.02], "O2": [5.39, 1.3, 3.42], "O4": [3.75, 0.58, 8.07], "O6": [8.23, 4.08, 11.9], "O7": [0.34, 2.13, 9.61], "O8": [6.8, 9.27, 9.4], "O9": [7.79, 3.68, 7.0], "O11": [4.7, 9.8, 7.7], "O12": [7.13, 7.95, 1.65], "O14": [7.43, 0.22, 3.69], "O15": [6.16, 9.49, 5.47], "O16": [6.29, 3.34, 1.83], "O17": [3.71, 11.14, 4.15], "O19": [7.71, 5.76, 5.29], "O23": [5.7, 11.92, 6.07], "O24": [5.62, 9.78, 2.78], "O25": [5.49, 6.05, 6.18], "O30": [7.15, 1.3, 10.78], "O34": [3.37, 1.72, 5.48], "O37": [5.34, 5.99, 1.56], "O40": [4.79, 8.63, 11.92], "O42": [8.82, 2.45, 4.13], "O44": [5.18, 4.28, 10.8], "O45": [5.46, 7.43, 3.94], "O49": [8.32, 1.78, 1.59], "O50": [7.34, 10.5, 0.26], "O51": [10.52, 3.13, 0.23], "O53": [5.49, 6.71, 8.99], "O54": [5.19, 3.3, 7.11], "O58": [6.7, 11.54, 8.55], "O61": [2.93, 2.3, 10.69], "O62": [9.1, 7.88, 10.09], "O64": [9.8, 8.79, 1.09], "O65": [7.06, 6.27, 10.99], "O67": [3.58, 1.08, 1.54], "O68": [6.38, 3.41, 4.46], "O69": [1.54, 0.94, 3.34], "O74": [8.26, 7.88, 4.36], "O75": [10.05, 11.3, 2.58], "Ta77": [4.6, 1.53, 6.78], "Ta79": [5.59, 10.97, 4.2], "Ta80": [3.01, 0.56, -0.14], "Ta82": [7.22, 2.09, 3.15], "Ta83": [11.44, 11.08, 3.64], "Ta85": [6.39, 4.39, 5.99], "Ta87": [8.8, 2.06, 11.37], "Ta88": [6.34, 4.76, 0.62], "Ta90": [3.4, 1.36, 3.46], "Ta93": [5.37, 7.91, 2.05], "Ta103": [6.63, 7.45, 5.39], "Bi105": [8.23, 9.79, 2.06]}}, {"charge": "−3", "unpaired_electrons": 1, "carriers": "some trapped elsewhere in the film", "lowest_of_the_charges_tried_at_fermi_levels": "unknown, as one charge has no reliable energy", "formation_energy_in_r2scan_ev": 14.34, "correction_included_in_hse06_ev": 0.28, "bonds_of_the_added_Bi": "O at 2.10, O at 2.15, O at 2.20, O at 2.48 Å", "atoms_with_most_spin": [{"atom": "Ta88", "spin": 0.6, "from_the_added_atom_angstrom": 5.6, "bonds": "O at 1.87, O at 1.94, O at 1.98, O at 2.02, O at 2.14 Å"}], "other_minima": [{"uncorrected_energy_over_this_in_hse06_ev": 0.13, "unpaired_electrons": 1}], "unpaired_electrons_tried_in_either_method": [1], "starts": {"HSE06": 3, "r²SCAN": 34}, "largest_force_ev_per_angstrom": 0.03, "relaxed_positions_of_atoms_that_moved_over_0.15_angstrom": {"O1": [10.29, 2.74, 7.03], "O2": [5.41, 1.19, 3.32], "O4": [3.62, 0.55, 8.03], "O6": [8.27, 4.0, 11.88], "O8": [6.87, 9.58, 9.22], "O9": [7.92, 3.61, 6.96], "O11": [4.59, 9.73, 7.61], "O12": [7.14, 7.9, 1.61], "O14": [7.45, 0.12, 3.61], "O15": [6.17, 9.38, 5.36], "O16": [6.4, 3.32, 1.91], "O17": [3.74, 11.05, 4.16], "O18": [3.2, 6.58, 10.91], "O23": [5.84, 11.68, 5.98], "O24": [5.61, 9.69, 2.69], "O25": [5.52, 5.93, 6.24], "O30": [7.27, 1.36, 10.56], "O34": [3.85, 1.64, 5.58], "O36": [9.05, 3.09, 9.59], "O37": [5.27, 5.91, 1.49], "O40": [4.78, 8.5, 11.89], "O42": [8.85, 2.4, 4.05], "O43": [1.28, 4.64, 10.34], "O46": [7.09, 8.1, 7.23], "O49": [8.3, 1.66, 1.51], "O50": [7.23, 10.55, 0.17], "O51": [10.57, 3.09, 0.26], "O54": [5.39, 3.15, 7.29], "O58": [6.15, 11.8, 8.34], "O64": [9.8, 8.78, 1.05], "O65": [7.08, 6.21, 10.81], "O66": [0.87, 9.71, 2.84], "O67": [3.5, 1.06, 1.67], "O68": [6.38, 3.24, 4.56], "O69": [1.59, 0.86, 3.55], "O75": [10.07, 11.28, 2.58], "Ta77": [4.94, 1.32, 7.04], "Ta78": [9.35, 4.07, 8.13], "Ta79": [5.61, 10.88, 4.1], "Ta82": [7.21, 2.04, 3.1], "Ta83": [11.43, 11.03, 3.68], "Ta85": [6.44, 4.27, 6.05], "Ta88": [6.37, 4.72, 0.57], "Ta90": [3.44, 1.32, 3.65], "Ta93": [5.38, 7.79, 2.01], "Ta99": [6.46, 10.05, 7.3], "Ta100": [7.47, 7.18, 9.31], "Bi105": [8.18, 9.8, 1.94]}}]}